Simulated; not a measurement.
{"formula": "Ag5As", "space_group": "Cmmm", "property": "relaxed structure and formation energy", "method": {"name": "r²SCAN", "program": "dft", "known_error": "On alloys and other crystals with few anions or none in our tests, it missed measured formation enthalpies by 0.05 eV per atom and volumes by 1.5% on average. Its competing phases and elements may have used any of our builds. Put on one zero, their energies agreed within 0.13 meV per atom in nine of ten, but about one magnetic run in fifty ended in another state."}, "notes": ["A learned potential took the relaxation's first steps, and DFT finished it. No distortion of lower symmetry was looked for, except any that an order of spins or orbitals brings, so the crystal may be unstable against one.", "The hull is built from a list of measured and predicted phases of these elements, in the same method. Most of those were relaxed by a learned potential and then loosely by DFT, which in a few left the potential's cell as it was.", "In our tests the cohesive energies of 22 transition metals missed by 0.4 eV per atom on average, and a compound carries its elements' errors in proportion.", "The states at the Fermi level are averaged over about 0.1 eV.", "A label such as Ag1 counts that element's sites, in the structure's order.", "The formation energy is relative to fcc Ag and black As (not its usual form).", "Our list of phases has no other structure of this formula, so none was compared."], "structure": {"cell": {"a": 4.086, "b": 12.604, "c": 4.088}, "sites": [["Ag", "2a", 0, 0, 0], ["Ag", "4i", 0, 0.3315, 0], ["Ag", "4j", 0, 0.1675, 0.5], ["As", "2c", 0.5, 0, 0.5]], "relaxed_in": "r²SCAN", "before_relaxation": {"source": "a calculated one from the Alexandria database", "space_group": "Cmmm", "cell": {"a": 4.183, "b": 12.675, "c": 4.095}, "sites": [["Ag", "2a", 0, 0, 0], ["Ag", "4i", 0, 0.3327, 0], ["Ag", "4j", 0, 0.167, 0.5], ["As", "2c", 0.5, 0, 0.5]]}}, "values": {"formation_energy_eV_per_atom": 0.062, "energy_above_hull_meV_per_atom": 62, "cohesive_energy_eV_per_atom": 2.81, "band_gap_eV": 0.0, "states_at_fermi_level_per_eV_per_atom": 0.27, "unenhanced_sommerfeld_coefficient_mJ_per_K2_per_mol_of_atoms": 0.63, "density_g_per_cm3": 9.69, "volume_Å3_per_atom": 17.55, "magnetic_order": "none", "dimensions_of_bonding": 3, "is_polar": false, "nearest_neighbours_Å": {"Ag–Ag": 2.89, "Ag–As": 2.89}, "neighbours": {"Ag1": "4 As at 2.89 Å and 8 Ag (4 at 2.94 and 4 at 2.95 Å)", "Ag2": "10 Ag at 2.89 to 2.95 Å and 2 As at 2.95 Å", "Ag3": "10 Ag at 2.89 to 2.94 Å and 2 As at 2.94 Å", "As": "12 Ag (4 at 2.89, 4 at 2.94 and 4 at 2.95 Å) [AsAg₁₂ cuboctahedron]"}, "lowest_mixture_of_other_formulas": [{"formula": "Ag", "share_of_atoms": 0.833}, {"formula": "As", "share_of_atoms": 0.167}], "energy_above_that_mixture_meV_per_atom": 62}, "notes_on_the_results": {"notes": ["Through its 4 As, Ag1 shares edges with 12 Ag, and corners with 20 Ag (Ag–As–Ag 119 to 180°). Through their 2 As, Ag2 and Ag3 each share edges with 3 Ag, and corners with 16 Ag (Ag–As–Ag 59 to 180°).", "No lower state came from starting with parallel or opposed spins.", "Its electrons could fill whole bands, but these overlap the next by at least 1.79 eV."]}, "run_times": {"relaxation_and_ground_state": ["The learned potential PET-MAD, first guess at the structure, which DFT may not use (6 atoms): 11 s on 4 vCPUs (Intel Xeon).", "r²SCAN single point, 8 runs: from 7 s (6 atoms, 288 k-points, light settings) to 37 s (12 atoms, 144 k-points, spin-polarised, light settings) on 4 vCPUs, summing to 2.5 min.", "r²SCAN single point, 2 runs (12 atoms, 144 k-points, spin-polarised, light settings): 6 to 11 s each on 16 vCPUs (AMD EPYC).", "r²SCAN relaxation (6 atoms, 324 k-points, 6 steps): 25 s on 4 vCPUs (Intel Xeon).", "r²SCAN relaxation (6 atoms, 768 k-points, 4 steps): 12 s on 16 vCPUs (AMD EPYC).", "r²SCAN single point with band energies (6 atoms, 400 k-points, bands at 351 k-points): 7 s on 16 vCPUs (AMD EPYC).", "Together these used 22 vCPU-minutes."]}}